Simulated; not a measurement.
{"formula": "WFe4Ni", "space_group": "F-43m", "property": "optical response and colour of a metal", "method": {"name": "r²SCAN", "program": "dft", "known_error": "In our tests on 21 metals, its reflectance near 633 nm missed the measured one by 4 percentage points in the median, but by 19 to 28 in copper, TiN and AuAl₂, and in an earlier test by 38 in VN."}, "notes": ["The spectrum is that of independent particles, without local fields or spin–orbit coupling. The free electrons' damping isn't calculated, but taken as 0.1 eV. The transitions between bands are smeared by 0.1 eV, and their lifetimes, which would smooth peaks and dips, are left out.", "A reflectance is a flat surface's at normal incidence, and the colour is that of its mirror reflection in daylight. They and ε are means over polarisations. The film is free-standing and has that mean ε, and the sunlight is AM1.5G. The sphere is far smaller than the wavelength, and a value for a range is a mean over photon energy. The dip is the lowest clear local minimum from 390 to 750 nm, and its place is only rough.", "These are the figures of the magnetic order that is given, and can change much with that order. The plasma energy and colour can be far off if the moments are false.", "The lowest plasmon is taken as the first energy at which ε₁ rises through zero with an ε₂ under 2, or under 5 if that zero is sharp. The strongest peak of energy loss can lie far higher. Over 8 eV ε₁ often grazes zero, so the plasmon can be many eV wide, and another zero could have counted. Its energy hasn't been tested against measurement.", "The remaining notes are on the crystal's structure and ground state.", "r²SCAN puts the magnetic metals Cr, Fe and Co too low in energy beside many of their compounds, so one that has been made can seem unstable, most of all where that element is among its competing phases.", "The magnetic orders were compared without spin–orbit coupling, which is strong on W, and can change which is lowest.", "r²SCAN can give a metal moments that are too large, or that the real one lacks, and can choose the wrong order."], "values": {"unscreened_plasma_energy_of_free_electrons_eV": 3.58, "lowest_plasmon_eV": 16.09, "interband_onset_eV": null, "reflectance_percent": {"450 nm": 55, "550 nm": 60, "633 nm": 62, "650 nm": 63}, "permittivity_at_633_nm": {"ε1": -3.7, "ε2": 29}, "dip_in_reflectance": {"wavelength_nm": 480, "reflectance_percent": 52}, "interband_ε2": {"0.5 eV": 61, "0.75 eV": 80, "1 eV": 64, "1.25 eV": 45, "1.5 eV": 36, "2 eV": 28, "3 eV": 24, "5 eV": 10}, "plasmonic_quality_−ε1/ε2_at_633_nm": 0.13, "colour_CIELAB": {"L*": 81, "a*": 1, "b*": 4, "C*": 4}, "sunlight_absorbed_by_an_opaque_piece_percent": 37, "daylight_through_a_10_nm_film_percent": 17, "absorption_of_a_small_sphere_in_water_um2_per_um3": {"400 to 700 nm": 11, "700 to 1350 nm": 3.4}, "mean_interband_ε2_from_800_to_2500_nm": 59}, "structure": {"cell": {"a": 6.592}, "sites": [["W", "4a", 0, 0, 0], ["Fe", "16e", 0.6251, 0.6251, 0.6251], ["Ni", "4c", 0.25, 0.25, 0.25]], "relaxed_in": "r²SCAN", "starting_structure": "a calculated one from the Alexandria database"}, "ground_state": {"method": "r²SCAN", "program": "dft", "energy_above_hull_meV_per_atom": 248, "magnetic_order": "ferrimagnetic"}, "notes_on_the_results": {"notes": ["The mean ε₁ first rises through zero at 0.42 eV, but with an ε₂ of 73 that is too damped to count as a plasmon. The lowest zero that is sharp, or has little loss, is the plasmon at 16.09 eV.", "Up to 8 eV, the mean ε₂ of the transitions between bands has a local peak of 88 at 0.7 eV. It is already over 1 at 0.3 eV, the lowest energy that is looked at, so no onset is given. A clear window, in which it stays under 1 just above the plasmon, is looked for only where the plasmon lies under 5 eV.", "The absorption of a small sphere of it in water has no strong, clear peak between 0.5 and 5 eV, but rises to 42 μm² per μm³ by 5 eV. The sphere's plasmon needs ε₁ near −3.5 and a small ε₂."]}, "run_times": {"this_property": ["r²SCAN single point with independent-particle optics (6 atoms, 11×11×11 k-mesh, 107 bands, k·p interpolation between the k-points, spin-polarised): 72 s on 4 vCPUs (AMD EPYC)."]}}